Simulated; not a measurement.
{"formula": "Rb2CrCl5·H2O", "space_group": "Pnma", "property": "dielectric response", "method": {"name": "r²SCAN+U (U = 1 eV on Cr) finite displacements for the vibrations and the Born charges, by forces and Berry phases, and HSE06 perturbation theory for the electronic permittivity, at 0 K, in its magnetic order", "program": "dft", "known_error": "In our tests of this method on magnetic insulators in which HSE06 gave a value, most of them with a U, the electronic permittivity was typically 5% from the measured one (12 crystals, whose mean errors reached 10%), and the static one typically 7% (15, many measured at room temperature, whose mean errors reached 21%), but no tested crystal was molecular or hydrogen-bonded."}, "notes": ["Perturbation theory here doesn't take r²SCAN with spin, so the electronic permittivity is HSE06's, on the same structure.", "Harmonic stretches of bonds to H lie several per cent above the real ones.", "Any group that turns in the real crystal, and would add to the static permittivity, is held here in one orientation.", "The indices and the reflectance, at normal incidence, hold well below the gap and above the vibrations, and the polarisability is by Clausius and Mossotti's relation. A single permittivity is a mean over directions, and the single index and the reflectance follow from the mean electronic permittivity. The principal indices are listed lowest first, and the birefringence is their spread.", "Tensors have x along a and y in the plane of a and b, and a Born tensor is that of the atom at its site's listed position, with a row for each direction of the field. An element's sites are numbered in the structure's order.", "The listed frequencies are harmonic, at Γ and transverse, with each degenerate set given once. Stability away from Γ wasn't calculated.", "The remaining notes are on the crystal's structure and ground state.", "In our tests on five chlorides and bromides, the gap in r²SCAN with a U was up to 1.5 eV too narrow.", "r²SCAN+U can choose the wrong magnetic order, or give one to a crystal that really has none."], "structure": {"cell": {"a": 13.842, "b": 9.562, "c": 7.464}, "sites": [["Rb", "8d", 0.1493, 0.0019, 0.1391], ["Cr", "4c", 0.3963, 0.25, 0.1944], ["O", "4c", 0.0188, 0.25, 0.4561], ["H", "8d", 0.0351, 0.1674, 0.5269], ["Cl", "4c", 0.2585, 0.25, 0.3762], ["Cl", "4c", 0.2989, 0.25, 0.9351], ["Cl", "4c", 0.4925, 0.25, 0.4567], ["Cl", "8d", 0.0973, 0.5025, 0.6888]], "relaxed_in": "r²SCAN+U (U = 1 eV on Cr)", "starting_structure": "a measured one from the Crystallography Open Database"}, "values": {"static_permittivity": 5.43, "electronic_permittivity": 2.7, "ionic_permittivity": 2.73, "refractive_index": 1.64, "principal_refractive_indices": [1.617, 1.64, 1.675], "birefringence": 0.058, "reflectance_below_the_gap": 0.059, "electronic_polarisability_Å3_per_formula_unit": 21.3, "static_permittivity_tensor": [[5.84, 0, 0], [0, 5.19, 0], [0, 0, 5.26]], "electronic_permittivity_tensor": [[2.61, 0, 0], [0, 2.81, 0], [0, 0, 2.69]], "born_charges_e": [{"site": "Rb", "mean": 1.22, "tensor": [[1.24, 0.09, 0.05], [0.04, 1.22, 0.09], [0.06, 0.11, 1.2]]}, {"site": "Cr", "mean": 2.47, "tensor": [[2.36, 0, 0.08], [0, 2.57, 0], [0.06, 0, 2.47]]}, {"site": "O", "mean": -1.2, "tensor": [[-1.3, 0, -0.54], [0, -1.28, 0], [-0.47, 0, -1.03]]}, {"site": "H", "mean": 0.67, "tensor": [[0.47, -0.34, 0.14], [-0.33, 1.0, -0.48], [0.12, -0.42, 0.54]]}, {"site": "Cl1", "mean": -0.93, "tensor": [[-1.15, 0, 0.33], [0, -0.73, 0], [0.36, 0, -0.92]]}, {"site": "Cl2", "mean": -0.99, "tensor": [[-0.88, 0, -0.41], [0, -0.7, 0], [-0.36, 0, -1.39]]}, {"site": "Cl3", "mean": -0.99, "tensor": [[-1.03, 0, -0.4], [0, -0.74, 0], [-0.41, 0, -1.21]]}, {"site": "Cl4", "mean": -1.06, "tensor": [[-0.71, -0.18, -0.08], [-0.22, -1.78, -0.22], [-0.1, -0.18, -0.71]]}], "infrared_active_frequencies_cm-1": [41, 50, 56, 61, 63, 66, 75, 75, 79, 79, 80, 92, 99, 99, 105, 127, 130, 147, 148, 153, 167, 172, 182, 183, 196, 198, 210, 210, 228, 231, 236, 266, 269, 300, 300, 306, 319, 328, 439, 449, 479, 575, 588, 729, 1613, 1613, 3482, 3483, 3519], "permittivity_that_each_adds": [0.0, 0.0, 0.21, 0.0, 0.68, 0.0, 0.04, 0.0, 0.11, 0.02, 0.24, 0.01, 0.16, 0.12, 0.29, 0.01, 0.0, 0.0, 0.0, 0.04, 0.02, 0.05, 0.0, 0.03, 0.01, 0.03, 0.0, 0.0, 0.05, 0.0, 0.0, 0.03, 0.03, 0.04, 0.04, 0.21, 0.05, 0.08, 0.03, 0.01, 0.02, 0.06, 0.01, 0.0, 0.0, 0.0, 0.0, 0.01, 0.01], "other_optical_frequencies_cm-1": [37, 39, 44, 49, 49, 51, 51, 52, 54, 57, 65, 66, 69, 71, 71, 72, 75, 78, 79, 80, 83, 90, 90, 90, 94, 99, 102, 103, 103, 108, 131, 133, 142, 143, 148, 151, 151, 169, 172, 173, 173, 181, 184, 190, 191, 192, 194, 207, 208, 219, 219, 227, 229, 230, 254, 255, 303, 304, 305, 315, 315, 318, 326, 441, 452, 475, 476, 479, 567, 567, 727, 727, 729, 1616, 1617, 3465, 3466, 3519, 3523, 3523], "highest_polar_longitudinal_frequency_cm-1": 3546}, "ground_state": {"method": "r²SCAN+U", "program": "dft", "energy_above_hull_meV_per_atom": 0, "magnetic_order": "antiferromagnetic"}, "notes_on_the_results": {"notes": ["Of the 2.73 that the ions add to the mean permittivity, 0.68 comes from the vibration at 63 cm⁻¹ (kinetic energy 51% Rb and 36% Cl), 0.29 from that at 105 cm⁻¹ (78% Cl and 20% Rb) and 0.24 from that at 80 cm⁻¹ (54% Rb, 31% Cl and 11% Cr). The lowest vibration that adds 0.1 or more is at 56 cm⁻¹ (54% Rb and 34% Cl), and adds 0.21. The polar vibrations' mean frequency, weighted by what each adds and taken over inverse squares, is 85 cm⁻¹.", "The lowest optical vibration's kinetic energy is 74% Rb and 23% Cl, and the highest one's 92% H.", "The structure's symmetry forbids piezoelectricity.", "For comparison, the crystal was relaxed again and calculated wholly in PBEsol, with a U of 2.8 eV on Cr. Its volume there is 1.9% smaller. Its gap on the k-mesh is then 2.67 eV. That gives a mean electronic permittivity of 2.96 and a static one of 6.01, with the lowest vibration at 34 cm⁻¹. That relaxation, and any run in PBEsol with phonons or Berry phases, count in this record's times, but not in its values."]}, "run_times": {"this_property": ["r²SCAN+U finite-difference Γ-point phonons with their ground state (44 atoms, 12 k-points, spin-polarised): 31 min on 16 vCPUs (Intel Xeon).", "r²SCAN+U single point with Berry-phase polarisation, 39 runs (44 atoms, 18 k-points, spin-polarised): 20 to 78 s each on 16 vCPUs, summing to 24 min.", "HSE06 single point (44 atoms, 4 k-points, spin-polarised): 74 s on 16 vCPUs (AMD EPYC).", "HSE06 DFPT permittivity and Born charges with their ground state (44 atoms, 4 k-points, further k-points of its own for the field's response, spin-polarised): 19 min on 32 vCPUs (Intel Xeon).", "PBEsol+U single point (44 atoms, 12 k-points, spin-polarised): 71 s on 4 vCPUs (Intel Xeon).", "PBEsol+U single point (44 atoms, 48 k-points, spin-polarised): 37 s on 16 vCPUs (AMD EPYC).", "PBEsol+U relaxation (44 atoms, 12 k-points, spin-polarised, 7 steps): 56 s on 16 vCPUs (Intel Xeon).", "PBEsol+U single point with band energies, 2 runs (44 atoms, 48 k-points, spin-polarised): 56 s (bands at 19 k-points) and 93 s (bands at 50 k-points) on 16 vCPUs (AMD EPYC).", "PBEsol+U DFPT Γ-point phonons, permittivity and Born charges with their ground state (44 atoms, 18 k-points, further k-points of its own for the field's response, spin-polarised): 5.4 min on 16 vCPUs (AMD EPYC).", "Together these used 28 vCPU-hours."]}}